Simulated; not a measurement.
{"step": "AlI3* → AlI2* + I*", "covered_by": "acac*, 4 in the cell, or 2.4 a nm²", "abbreviations": {"acac": "acetylacetonate, C5H7O2"}, "face": "NiAl(110)", "about": "Part of a network of reactions for the thermal atomic layer deposition of NiAl on itself. The slab was cut from the crystal at rev-vdW-DF2's lattice (a = 2.881 Å), and is 6.2 Å thick, with its lowest 50% of atoms held and Al and Ni outermost. In rev-vdW-DF2 it had the lowest surface energy of 8 endings of 5 low-index faces that aren't polar, each in its smallest cell, at chemical potentials midway between those of the film's equilibria with its two neighbouring solids. In rev-vdW-DF2's tests of this slab with Cl, CO and an adatom, a finer k-mesh than the energies' moved an energy of adsorption by up to 0.02 eV (1.2%), a wider cell (where the site was the same) by 0.01 eV (1.1%), and more held layers by 0.04 eV (2.9%), where the percentages are of those energies' mean size.", "method": "Plane-wave PAW DFT in our DFT code. rev-vdW-DF2 made the structures and vibrations, from starts that learned potentials proposed, and r²SCAN+rVV10, optB88-vdW and RPBE are single points on those structures. optB88-vdW is close kin to rev-vdW-DF2, so their agreement shows little. RPBE has no dispersion, so it binds large fragments too weakly, to the slab and to each other. A star marks what is adsorbed. Energies are electronic, with no zero-point energy unless they say so. PET-MAD ran with D3 dispersion. The slab is Al56Ni56, with its lowest 56 atoms held, in a cell of 1.64 nm² by 25 Å, with a dipole correction. Its k-mesh is 2×2 shifted for structures and 3×3 for energies, which are extrapolated from a Gaussian smearing of 0.2 eV. Each energy had a search for lower electronic states. rev-vdW-DF2's also tested for a magnet, and the other methods have spin only where it found one. In a bond or a structure the slab's atoms are marked (s) and the layer's (l), and z is from the slab's highest atom under the layer alone. Atoms count as bonded within 1.22 times the sum of their covalent radii plus 0.1 Å, and hollows of different stacking aren't told apart. Wavenumbers are with the slab held still, so by the reduced mass the stretch of a bond to one of its atoms is too low, by up to about half where that atom is much the lighter. The layer is held still too, so the stretch of a heavy atom's bond to one of its light atoms can be several times too low. The layer's copies are spectators, and whatever the equation names is added to them. Every structure has that same count, which stay whole on the slab but are arranged anew, and its energy is taken against the layer alone, as its own search arranged it, which needn't be the lowest way. What is added can squeeze the spectators into the rest of a small cell, which can cost more than on a wide face at this coverage. Only a metal atom that is added, bare or in a complex, may bond to spectators, and not if one of its ligands is their like. Any other bond to one counts as another species, and so as another step. Whether such a layer would form, or last at a process's temperature, isn't tested here. Each reactant and product is at its lowest found, in a cell of its own with the whole layer. But AlI3* was sought by landing the free molecule, so a lower form may lie behind a barrier. A path may pass through such a form, and the values still count from the given one.", "the_layer_alone_in_rev-vdW-DF2": {"copies_by_their_bonds": {"O to 1 Al (×2)": 4}}, "search": "The learned potential PET-MAD began 18 scans and 40 guesses with the bonds half made, tried tops in 80 further arrangements of the spectators, and refined the lowest. DFT tried 3 of its lowest paths, and a lower one may exist. Moves between sites, of the spectators too, are taken to be faster than the step.", "known_errors": ["Against 15 barriers of small molecules on Ru, Rh, Ir and NiAl, derived from measurements (three are those of functionals that match molecular beams, one of them RPBE), the mean absolute error was 0.41 eV (46% of the mean size) in rev-vdW-DF2, 0.50 (55%) in r²SCAN+rVV10, 0.35 (39%) in optB88-vdW and 0.16 (18%) in RPBE. On average rev-vdW-DF2 put the 7 from the gas 0.56 eV (77%) too low, the 5 splittings on the surface 0.29 eV (31%) too low and the 3 recombinations 0.28 eV (22%) too high. In rev-vdW-DF2, 29 differences between them of over 0.2 eV (0.87 on average) were 58% off, and 86% had the right sign. So rev-vdW-DF2 missed our pass mark (0.2 eV and 25%, with differences under 50% off and 85% right in sign). RPBE met it. Trends between faces are barely tested. No measured case had a halogen, a precursor or a large ligand, or was on Mo or a silicide.", "In all 26 whole reactions that were checked against tabulated enthalpies (of metal halides, carbonyls and RuO₄), all four methods put the way from the gaseous precursor to the film too far uphill, by a mean 1.6 to 1.9 eV a molecule (47% to 57% of the mean size). Their spread doesn't show this error, and how it's shared among the steps is unknown.", "That check is of clean faces. Among spectators only two values were checked, water's binding among O on Ru and CO's barrier to burning among O on Rh (with 0.44 of a layer, against the measured 0.5), and the mean absolute error was 0.18 eV (20% of the mean size) in rev-vdW-DF2, 0.33 (37%) in r²SCAN+rVV10, 0.18 (21%) in optB88-vdW and 0.27 (30%) in RPBE. These are too few for a pass.", "A lower arrangement may exist. A fragment that is no step's reactant has seldom had such a start.", "Of 161 random states and tops on covered faces, a search twice as long from another seed found one lower by over 0.1 eV for 29 (18%), by 1.12 eV at most, and only a higher one for 25. It found one for 1 of the 2 that had none.", "In 14 random cases with no spin in the narrower cells, VASP's r²SCAN+rVV10 gave the saddles' heights over their two ends within 0.008 eV of this program's on average (1.0% of their mean size), and 0.04 eV at worst."], "outcome": "The top is a saddle that was converged on DFT's forces, with a negative curvature along its mode. DFT relaxations from its two sides gave the structures before and after it. Those could stop at 0.05 eV/Å, so either may be a shelf and no true minimum. It's the highest point of a path of several stages, not all of which DFT followed. This stage only stretches the bond past its limit, and the step then ends over a later saddle, 0.06 eV lower in rev-vdW-DF2.", "top_above_the_reactants_eV": {"covered": {"rev-vdW-DF2": 0.05, "r²SCAN+rVV10": 0.02, "optB88-vdW": 0.06, "RPBE": 0.04, "range": "0.04 eV, of values near zero (0.04 eV without RPBE)"}, "clean": {"r²SCAN+rVV10": -0.22, "optB88-vdW": -0.05, "RPBE": -0.09}}, "top_above_the_free_molecule_eV": {"covered": {"rev-vdW-DF2": -1.52, "r²SCAN+rVV10": -1.7, "optB88-vdW": -1.54, "RPBE": 0.7, "range": "2.40 eV, 176% of their mean size (0.18 eV without RPBE)", "signs": "differ, but only by RPBE's"}, "clean": {"rev-vdW-DF2": -2.16, "r²SCAN+rVV10": -2.44, "optB88-vdW": -2.12, "RPBE": -0.92}}, "rise_of_the_top_from_the_clean_face_eV": {"r²SCAN+rVV10": 0.74, "optB88-vdW": 0.57, "RPBE": 1.62, "signs": "agree"}, "entrance": "PET-MAD pressed the molecule through the layer onto the slab and lifted it off in several ways, and DFT relaxed only the highest point of the lowest one or two, with the height of its centre held and springs that keep its bonds from stretching far, which can raise it. A point whose layer then moved by over 0.8 Å is passed over, so the easiest way in may be lower. It lay 7.1 Å from the slab, and at -0.20 eV against the free molecule in rev-vdW-DF2. So no clear barrier over the gas was seen, but the potential may hide one further in. The layer moved by up to 0.3 Å in that relaxation, so a point further in may lie higher.", "rates": {"about": "By transition-state theory, at kT/h over the highest in free energy of the top and the two sides, with no tunnelling, diffusion or count of equivalent paths. Where two fragments meet, a constant is per site, and is to be multiplied by both coverages. The adsorbate's atoms vibrate harmonically on a rigid slab, with imaginary modes and those under 50 cm⁻¹ raised to that, which understates the entropy of what is loosely bound. They leave out the layer's own vibrations and the entropy of its arrangements. The products apart have no energy here, so no rise to them is counted.", "°C": [200, 300, 400], "forward": {"rev-vdW-DF2_zero_point_change_to_the_top_eV": 0.0, "rev-vdW-DF2_prefactor_over_the_top_at_300_°C_per_s": "1.7e+12", "log10_rate_constant_per_s": {"rev-vdW-DF2": [11.8, 11.8, 11.9], "r²SCAN+rVV10": [12.0, 12.1, 12.1], "optB88-vdW": [11.6, 11.7, 11.8], "RPBE": [11.9, 11.9, 12.0], "range": [0.4, 0.4, 0.3], "range_without_RPBE": [0.4, 0.4, 0.3]}}, "from_the_gas": {"about": "Of an ideal gas that is trapped at every collision, and then either leaves or takes this step, on 15 sites a nm². It assumes a free way to where the path begins, which may be a ready hole in the layer, so the real chance may be orders of magnitude lower.", "collisions_per_site_and_s_at_10_Pa": [4000.0, 3600.0, 3400.0], "log10_chance_per_collision_if_the_way_in_is_free": {"rev-vdW-DF2": [0.0, 0.0, 0.0], "r²SCAN+rVV10": [0.0, 0.0, 0.0], "optB88-vdW": [0.0, 0.0, 0.0], "RPBE": [-12.9, -11.4, -10.4], "range": [12.9, 11.4, 10.4], "range_without_RPBE": [0.0, 0.0, 0.0]}}}, "in_rev-vdW-DF2": {"apart": {"AlI3*": "Al to 1 Al and 1 Ni; I to 1 Ni; I to 2 Al and 1 Ni"}, "along_the_path": {"before": {"eV_against_the_top_on_the_structures_mesh": -0.04, "parting_Al1–I3_Å": 2.98, "bonded": "Al to 1 Al and 1 Ni; I to 1 Ni; I to 2 Al and 1 Ni"}, "top": {"eV_against_the_top_on_the_structures_mesh": 0.0, "parting_Al1–I3_Å": 3.33, "bonded": "Al to 2 Al and 2 Ni; I to 1 Al and 1 Ni; I to 2 Al and 1 Ni"}, "after": {"eV_against_the_top_on_the_structures_mesh": -0.21, "parting_Al1–I3_Å": 3.31, "bonded": "Al to 2 Al and 2 Ni; I to 2 Al and 2 Ni; I to 2 Al and 1 Ni"}}, "at_the_top": {"bonds_to_the_slab_Å": {"Al1–Ni(s)": [2.27, 2.89], "Al1–Al(s)": [2.93, 3.0], "I2–Ni(s)": [2.72], "I2–Al(s)": [3.21], "I3–Ni(s)": [2.62], "I3–Al(s)": [3.06, 3.1]}, "own_bonds_Å": {"Al1–I2": 2.8, "Al1–I4": 2.6}, "bader_charge_e": -0.22, "bader_charges_e": {"Al1": 1.5, "I2": -0.55, "I3": -0.47, "I4": -0.7}, "work_function_eV": {"the_layer_alone": 3.18, "with_it": 3.38}, "wavenumbers_cm-1": "10 30 44 50 57 75 78 95 96 118 184 358", "to_the_nearest_spectators_Å": ["I2–H(l) 2.93", "I4–H(l) 3.00", "I3–C(l) 3.38"], "structure_Å": "Al1 0.00 0.00 1.70; I2 1.90 1.96 2.32; I3 1.13 -3.11 2.10; I4 -0.63 -0.29 4.21; Al(s) -0.75 2.09 -0.31; Al(s) 1.67 -1.27 -0.34; Ni(s) 1.69 1.24 -0.29; Ni(s) -0.72 -0.40 -0.41; Al(s) 1.68 3.79 -0.31; Al(s) -0.77 -2.90 -0.30; Ni(s) 1.60 -3.81 -0.39; H(l) 4.33 1.61 3.92; H(l) -2.28 2.12 3.51; C(l) 4.48 -2.89 2.51"}}, "notes": ["Some of the clean face's values are from a cell of another width.", "On the clean face, the Al–I distance is already 3.45 Å in the minimum before the saddle, which is past what counts as a bond. ", "Where a top lies below the reactants or the products, the barrier is only the rise to the higher of those.", "In RPBE the reactant lies above the free molecule at this structure, so barriers and rates from that state mean little there."], "doubts": ["Some of these results are doubtful; see the notes after them."], "notes_on_the_results": {"doubts": ["On PET-MAD 13 of 56 starts of AlI3* broke up, so it may split where it reaches the slab, as most of those starts put it in a ready hole in the layer. Its state is only the lowest that stayed whole.", "On PET-MAD 35 of 112 starts of AlI3* on the clean face broke up, so it may split as it lands. Its state is only the lowest that stayed whole.", "On a rigid slab the saddle has no imaginary mode, so its lowest one is left out of the rates."]}, "run_times": ["a search for a fragment's layers with the learned potential PET-MAD (224 atoms): 5,037 s on 16 vCPUs (AMD EPYC).", "anneals by molecular dynamics, and relaxations with a learned potential, and not DFT (168 atoms): 86 s on one shared H100.", "relaxations with a learned potential, and not DFT (168 atoms): 3 s on one shared H100.", "rev-vdW-DF2 relaxation of a slab in our DFT code, 4 runs (168 atoms): 335 to 505 s each on 16 vCPUs (AMD EPYC).", "rev-vdW-DF2 single point on a slab in our DFT code, with a search for lower electronic states, 4 runs (168 to 172 atoms): 97 to 1,353 s each on 16 vCPUs (AMD EPYC, Intel Xeon).", "a search for a fragment's poses with the learned potential PET-MAD (116 atoms): 779 s on 16 vCPUs (AMD EPYC).", "a search for a step's saddles with the learned potential PET-MAD, 2 runs (116 to 172 atoms): 865 to 3,682 s each on 16 vCPUs (AMD EPYC, Intel Xeon).", "a search for a fragment's poses among spectators with the learned potential PET-MAD (172 atoms): 2,058 s on 16 vCPUs (Intel Xeon).", "rev-vdW-DF2 search for a saddle and its ends in our DFT code, with the learned potential PET-MAD choosing the steps, 4 runs (172 atoms): 3,012 to 12,055 s each on 16 vCPUs (Intel Xeon).", "r²SCAN+rVV10 single point on a slab in our DFT code, with a search for lower electronic states, 2 runs (168 to 172 atoms): 484 to 753 s each on 16 vCPUs (Intel Xeon).", "optB88-vdW single point on a slab in our DFT code, with a search for lower electronic states, 2 runs (168 to 172 atoms): 328 to 456 s each on 16 vCPUs (Intel Xeon).", "RPBE single point on a slab in our DFT code, with a search for lower electronic states, 2 runs (168 to 172 atoms): 62 to 243 s each on 16 vCPUs (AMD EPYC, Intel Xeon).", "rev-vdW-DF2 force constants of an adsorbate by finite differences in our DFT code (172 atoms): 884 s on 16 vCPUs (Intel Xeon)."]}